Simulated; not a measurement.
{"formula": "Sc2Te3", "space_group": "Fddd", "property": "point defect", "of": {"defect": "Zr on Sc's site", "site": ["Sc", "16g", 0.125, 0.125, 0.0428]}, "method": {"name": "r²SCAN+rVV10 supercell at one k-point, searched from several starting structures in PBEsol, corrected for its size, and set against HSE06's band edges, with the energies of the states that are stable or nearly so from a larger supercell of 120 atoms", "program": "VASP 6.6.1, with our DFT code for the band edges and the permittivity, and pydefect 0.10.1 for the correction", "known_error": "Twenty donors' levels were 0.15 eV from measured ones on average, but the seven deeper than 0.1 eV were 0.4 off and the worst 1.4; formation energies were 0.5 eV off for Schottky and Frenkel pairs, nearly all in halides, and a like calculation of neutral oxygen vacancies was 0.8 eV off; those tests had no larger supercell."}, "notes": ["Only the nearest neighbours are listed, so longer bonds may be left out. An element's sites are numbered in the order in which the structure lists them.", "The remaining notes are on the crystal's structure and ground state.", "With spin–orbit coupling a gap in r²SCAN+rVV10 is usually too narrow, so it needn't be nearer the real one than the gap without."], "caution": "Some of these results are doubtful; see the notes after them.", "structure": {"origin_choice": 2, "cell": {"a": 8.255, "b": 11.661, "c": 24.681}, "sites": [["Sc", "16g", 0.125, 0.125, 0.0428], ["Sc", "16g", 0.125, 0.125, 0.3746], ["Te", "16e", 0.378, 0.125, 0.125], ["Te", "32h", 0.1247, 0.3749, 0.5419]], "relaxed_in": "r²SCAN+rVV10", "starting_structure": "a measured one from the Crystallography Open Database"}, "values": {"host_band_gap_eV": 0.6, "stable_charges": [1, 0], "transition_levels": [{"charges": "+1/0", "above_valence_band_eV": 0.59, "below_conduction_band_eV": 0.01, "kind": "shallow donor"}], "formation_energy_with_fermi_level_at_valence_band_top_eV": {"+1": -0.22, "0": 0.37}, "formation_energy_with_fermi_level_in_mid_gap_eV": 0.08, "growth_for_these_energies": {"favours_the_defect": "most", "chemical_potentials_from_elements_at_0_K_eV": {"Zr": -1.05, "Sc": -1.96}, "in_equilibrium_with": ["solid Zr₅Te₈ (structure by analogy)", "solid ZrTe from the Materials Project"]}}, "ground_state": {"method": "r²SCAN+rVV10", "program": "our DFT code", "energy_above_hull_meV_per_atom": 0, "magnetic_order": "none"}, "notes_on_the_results": {"notes": ["Charges from +1 to −1 were calculated, in a supercell of 60 atoms whose images lie 11.7 Å apart. There, at one mean-value k-point, away from Γ, VASP relaxed 27 defect structures with PBEsol, and then, with r²SCAN+rVV10, the best at each charge that the defect held. A relaxation stops, often at its first step in the second functional, once it is predicted to gain under 4 meV more in the first or 8 meV in the second, and that gain is counted. One that runs out of steps may have up to 50 meV left. The size correction (after Kumagai and Oba) uses a static permittivity of 22 to 23 by axis, from our DFT code's perturbation theory with r²SCAN. That functional gives this crystal a direct gap of only 0.26 eV, so the permittivity is a rough one, from a coarse k-mesh that avoids the points of high symmetry. Each of two sites of Sc had its own search through the charges. The numbers here are for the site Sc1, on which the defect costs least in r²SCAN+rVV10, to within 0.05 eV, at a charge of +1.", "Aligned by the mean electrostatic potential, HSE06's valence-band top lies 0.14 eV below r²SCAN+rVV10's, and its conduction-band bottom 0.22 eV above r²SCAN+rVV10's, whose gap is 0.24 eV with the supercell's settings. Spin–orbit coupling is left out, and may narrow that gap by up to a few tenths of an eV. Unless it is said below, a deep level stays put while those edges move, so its depth changes by that edge's shift.", "With r²SCAN+rVV10, VASP also relaxed the states that are stable or nearly so in a larger supercell, of 120 atoms whose images lie 16.0 Å apart, and corrected them likewise. That changed their energies by 0.00 eV at +1 and +0.03 eV at 0. The results include those changes, while the structures and any other state's energy are the first cell's. Counting from the valence-band top, the first cell alone gave (+1/0) shallow, under 0.01 eV from the conduction-band bottom by a hydrogen-like model.", "The level (+1/0) is shallow: no deeper state of its electron was found by a search that began in PBEsol, and a hydrogen-like model with a calculated band mass of 0.36 free-electron masses binds it by under 0.01 eV.", "At a charge of +1, it has 6 Te at 2.91 Å, where Sc had 6 Te at 2.92 Å.", "Where Zr has a partly filled d or f shell, its levels are less sure, since r²SCAN misplaces such a shell. At a charge of −1 the extra electrons spread widely from each of the search's usual starting structures that settled in PBEsol, whose conduction band lies too low. So four distorted starting structures were relaxed again at a k-point where that band lies 0.18 eV higher. None gave a settled structure with those electrons localised in the gap. A DX centre isn't ruled out.", "The levels on the other site are only for information, and are from r²SCAN+rVV10's energies in the first supercell, counted from HSE06's valence-band top. On Sc2 it costs 0.05 eV more in mid-gap, and has (+1/0) shallow, under 0.01 eV from the conduction-band bottom by a hydrogen-like model.", "With the Fermi level at the valence-band top, the formation energy is 1.37 eV at a charge of −1. By these runs that charge is never stable, and in a larger cell the defect may not keep it.", "With the Fermi level less than 0.22 eV above the valence-band top its energy is below zero, so it would form until it had pushed the Fermi level back.", "Another form of this crystal is 1 meV per atom lower, so this one may be unstable to a distortion that this supercell can't hold.", "The remaining notes are on the crystal's structure and ground state.", "In r²SCAN+rVV10, a gap as narrow as this crystal's is often half the real one, or less."]}, "run_times": {"this_property": ["Our DFT code, r²SCAN single point (20 atoms, 25 k-points): 12 s on 4 vCPUs (AMD EPYC).", "Our DFT code, r²SCAN single point (20 atoms, 96 k-points): 12 s on 16 vCPUs (AMD EPYC).", "Our DFT code, r²SCAN single point with band energies, 2 runs (20 atoms, 48 k-points): 14 s (bands at 18 k-points) and 26 s (bands at 63 k-points) on 16 vCPUs (AMD EPYC).", "Our DFT code, HSE06 single point with band energies, 2 runs (20 atoms, 32 k-points): 2.6 min (bands at 4 k-points) and 3.7 min (bands at 1 k-point) on 32 vCPUs (AMD EPYC).", "Our DFT code, r²SCAN single point with band energies (20 atoms, 32 k-points, bands at 4 k-points): 3 s on one H100 GPU.", "Our DFT code, r²SCAN DFPT permittivity and Born charges with their ground state (20 atoms, 15 k-points): 76 s on one H100 GPU.", "Our DFT code, r²SCAN DFPT Γ-point phonons with their ground state (20 atoms, 15 k-points): 39 min on 16 vCPUs (AMD EPYC).", "pydefect, finite-size charge corrections, 28 runs: 2 to 3 s each on 4 vCPUs (AMD EPYC), summing to 59 s.", "Its runs, timed or not, include those on the perfect crystal, and any on an element, but not those behind its hull of competing phases."]}}